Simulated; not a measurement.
{"formula": "Hf2ZrNi3PdAs4", "space_group": "Pm", "property": "electric field gradients and quadrupole couplings", "method": {"name": "r²SCAN", "program": "our DFT code", "known_error": "In our tests on 74 crystals, 83 quadrupole couplings of various elements lay typically 10% from the measured ones, and within 25% four times in five, though small ones can be far off."}, "notes": ["The gradients are for atoms at rest. Vzz is the tensor's principal value of largest size. A coupling is the size of eQVzz/h, for the isotope's tabulated quadrupole moment Q (Stone, IAEA, INDC(NDS)-0833, 2021). A site's number counts its element's sites in the structure's order.", "Spin–orbit coupling is left out, which can move the gradients at and beside Hf. In our tests it moved some heavy elements' by next to nothing, and Bi's in Bi₂Se₃ by over half."], "caution": "Some of these results are doubtful; see the notes after them.", "structure": {"cell": {"a": 6.491, "b": 3.833, "c": 7.256, "beta": 91.15}, "sites": [["Hf", "1a", 0, 0, 0], ["Hf", "1b", 0.0599, 0.5, 0.621], ["Zr", "1a", 0.5087, 0, 0.1441], ["Ni", "1a", 0.3792, 0, 0.7612], ["Ni", "1a", 0.9204, 0, 0.3691], ["Ni", "1b", 0.1666, 0.5, 0.2551], ["Pd", "1b", 0.6808, 0.5, 0.8707], ["As", "1a", 0.2935, 0, 0.4437], ["As", "1a", 0.7675, 0, 0.666], ["As", "1b", 0.2879, 0.5, 0.941], ["As", "1b", 0.7939, 0.5, 0.2191]], "relaxed_in": "r²SCAN", "starting_structure": "a calculated one from the Open Quantum Materials Database"}, "values": {"sites": {"Hf1": {"Vzz_1e21_V_per_m2": -9.45, "asymmetry": 0.02, "isotope": "177Hf", "quadrupole_coupling_size_MHz": 770, "highest_NQR_line_MHz": 165}, "Hf2": {"Vzz_1e21_V_per_m2": 13.9, "asymmetry": 0.83, "isotope": "177Hf", "quadrupole_coupling_size_MHz": 1129, "highest_NQR_line_MHz": 224}, "Zr": {"Vzz_1e21_V_per_m2": -3.89, "asymmetry": 0.54, "isotope": "91Zr", "quadrupole_coupling_size_MHz": 16.6, "highest_NQR_line_MHz": 4.73}, "Ni1": {"Vzz_1e21_V_per_m2": -0.93, "asymmetry": 0.75, "isotope": "61Ni", "quadrupole_coupling_size_MHz": 3.66, "highest_NQR_line_MHz": 1.99}, "Ni2": {"Vzz_1e21_V_per_m2": -1.49, "asymmetry": 0.3, "isotope": "61Ni", "quadrupole_coupling_size_MHz": 5.84, "highest_NQR_line_MHz": 2.97}, "Ni3": {"Vzz_1e21_V_per_m2": 4.11, "asymmetry": 0.3, "isotope": "61Ni", "quadrupole_coupling_size_MHz": 16.1, "highest_NQR_line_MHz": 8.17}, "Pd": {"Vzz_1e21_V_per_m2": null}, "As1": {"Vzz_1e21_V_per_m2": -14.2, "asymmetry": 0.72, "Vzz_axis": "towards a neighbouring Zr", "isotope": "75As", "quadrupole_coupling_size_MHz": 107, "highest_NQR_line_MHz": 57.8}, "As2": {"Vzz_1e21_V_per_m2": -2.8, "asymmetry": 0.61, "Vzz_axis": "along b", "isotope": "75As", "quadrupole_coupling_size_MHz": 21.1, "highest_NQR_line_MHz": 11.2}, "As3": {"Vzz_1e21_V_per_m2": 5.45, "asymmetry": 0.17, "Vzz_axis": "at 54° to its shortest bond (to Ni)", "isotope": "75As", "quadrupole_coupling_size_MHz": 41.0, "highest_NQR_line_MHz": 20.6}, "As4": {"Vzz_1e21_V_per_m2": 12.1, "asymmetry": 0.05, "Vzz_axis": "towards a neighbouring Pd", "isotope": "75As", "quadrupole_coupling_size_MHz": 91.2, "highest_NQR_line_MHz": 45.6}}}, "ground_state": {"method": "r²SCAN", "program": "our DFT code", "energy_above_hull_meV_per_atom": 27, "magnetic_order": "none"}, "notes_on_the_results": {"notes": ["In 10²¹ V/m², Vzz comes out as +2.8 (asymmetry 0.10) at Pd. That isn't given as a value, since it's what is left of large parts that cancel, on which our codes have disagreed.", "By Löwdin's projections, As1's p orbital along the axis of Vzz holds 1.36 electrons, and the two across it 1.25 each on average; As3's p orbital along the axis of Vzz holds 1.30 electrons, and the two across it 1.31 each on average; As4's p orbital along the axis of Vzz holds 1.21 electrons, and the two across it 1.32 each on average. These counts move charge from anions to cations, so they compare only between sites with like neighbours, and to about 0.03 electron. In our tests an imbalance of under 0.2 electron followed the gradient poorly.", "The gradient at Ni1, Ni2 and Ni3 is less sure than the known error says. In our repeats of gradients over 0.3 × 10²¹ V/m² that passed our other checks, our DFT code's and VASP's sizes differed by over a quarter at 17 of 48 sites of Ni and 12 of 44 of Ir, against 4% of all others.", "At Hf1, Hf2, Zr, Ni1, Ni2 and Ni3, a coarser mesh of k-points may change the gradient by up to a quarter, or by 0.04 × 10²¹ V/m² where it is small.", "Where the asymmetry is near 1, Vzz's sign and axis say little."]}, "run_times": {"this_property": ["Our DFT code, r²SCAN single point with electric field gradients, 2 runs (11 atoms): 33 s (480 k-points) and 59 s (1,008 k-points) on 16 vCPUs (AMD EPYC).", "Our DFT code, r²SCAN single point (11 atoms, 480 k-points): 42 s on 16 vCPUs (AMD EPYC).", "Together these used 36 vCPU-minutes."]}}